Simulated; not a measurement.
{"formula": "Ca2ZnN2", "space_group": "I4/mmm", "property": "infrared spectrum", "method": {"name": "r²SCAN, from the harmonic vibrations at Γ and the Born charges", "program": "dft", "known_error": "In our tests of r²SCAN on 200 measured infrared and Raman lines of 41 crystals, half of the frequencies were within 1.6% and nine in ten within 7%, soft ones worst, but no intensity was compared with a measurement."}, "notes": ["By symmetry, the optical modes are 2A1g + 2Eg, seen in Raman spectra alone; and 2A2u + 2Eu, seen in infrared spectra alone.", "The lines are at their harmonic, transverse frequencies. Stability away from Γ wasn't calculated. Intensities are areas, averaged over directions and for a mole of the formula as it's written. A relative one has the largest as 100, and is null where symmetry forbids the line. Brackets give the direction of the field that is absorbed. Only the main shares of the kinetic energy are given. A line with no motion named may still stretch bonds."], "caution": "Some of these results are doubtful; see the notes after them.", "values": {"infrared_active_lines": 4, "strongest_line_cm-1": 293, "its_intensity_km_per_mol": 1889, "total_intensity_km_per_mol": 4381, "highest_polar_longitudinal_frequency_cm-1": 794, "lines": [{"frequency_cm-1": 163, "symmetry": "Eu (⊥ c)", "relative_intensity": 9, "raman_active": false, "kinetic_energy": "Zn 57%, Ca 42%"}, {"frequency_cm-1": 171, "symmetry": "Eg", "relative_intensity": null, "raman_active": true, "kinetic_energy": "Ca 71%, N 29%"}, {"frequency_cm-1": 257, "symmetry": "Eg", "relative_intensity": null, "raman_active": true, "kinetic_energy": "N 71%, Ca 29%", "motion": "turns ZnN₂ groups"}, {"frequency_cm-1": 261, "symmetry": "A1g", "relative_intensity": null, "raman_active": true, "kinetic_energy": "Ca 100%"}, {"frequency_cm-1": 264, "symmetry": "A2u (∥ c)", "relative_intensity": 25, "raman_active": false, "kinetic_energy": "Ca 54%, Zn 36%"}, {"frequency_cm-1": 293, "symmetry": "Eu (⊥ c)", "relative_intensity": 100, "raman_active": false, "kinetic_energy": "N 84%", "motion": "bends ZnN₂ groups"}, {"frequency_cm-1": 671, "symmetry": "A2u (∥ c)", "relative_intensity": 98, "raman_active": false, "kinetic_energy": "N 73%, Zn 27%", "motion": "stretches Zn–N antisymmetrically"}, {"frequency_cm-1": 690, "symmetry": "A1g", "relative_intensity": null, "raman_active": true, "kinetic_energy": "N 100%", "motion": "stretches Zn–N symmetrically"}]}, "structure": {"cell": {"a": 3.572, "c": 12.503}, "sites": [["Ca", "4e", 0, 0, 0.3369], ["Zn", "2a", 0, 0, 0], ["N", "4e", 0, 0, 0.1456]], "relaxed_in": "r²SCAN", "starting_structure": "a measured one from the Crystallography Open Database"}, "ground_state": {"method": "r²SCAN", "program": "dft", "energy_above_hull_meV_per_atom": 0, "magnetic_order": "none"}, "notes_on_the_results": {"notes": ["The second strongest line, at 671 cm⁻¹, is 98% as strong as the strongest, so a small error could make them change places.", "The Born charges, as means over directions and each element's atoms, are 2.42 for Ca, 0.76 for Zn and −2.80 for N.", "The remaining notes are on the crystal's structure and ground state.", "At its size, the gap in r²SCAN is typically 20 to 40% too narrow, by our tests, and can be under half the real one."]}, "run_times": {"this_property": ["r²SCAN DFPT Γ-point phonons, permittivity and Born charges with their ground state (5 atoms, 288 k-points, 1,152-point k-mesh for the field's response in a reduced basis): 98 s on 16 vCPUs (AMD EPYC)."]}}